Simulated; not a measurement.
{"formula": "Y1.5Dy0.5O3", "space_group": "Ia-3", "property": "random alloy", "of": {"alloy": "(Y1-xDyx)2O3", "x": 0.25}, "method": {"name": "r²SCAN on a special quasirandom cell of 120 atoms, at 0 K and without the entropy of mixing; the gap is HSE06's without spin–orbit coupling, self-consistent on one k-point, plus what a dense mesh adds in the end members, and with degenerate band edges averaged", "program": "Our DFT code, and icet 4.0 for the arrangement", "known_error": "In our tests on crystals other than halides to which it gave 4 to 6 eV, HSE06 missed 14 measured band gaps by 0.4 eV on average, nearly always too narrow, and 28 edges of absorption by as much, either way; in 15 alloys, mostly of tetrahedral semiconductors, its bowing was 0.2 eV off on average."}, "notes": ["Those differ slightly, which adds to the error of any difference between the runs, and can by itself fail a check.", "Real 4f levels can lie within the gap, and absorb light below it.", "The distances are means over each shared site's 6 nearest atoms.", "Dy is spread evenly over 2 kinds of site, though real atoms may prefer one.", "The formation energy is relative to hcp Y (ferromagnetic in r²SCAN, unlike the real metal; the moments lower it by about 40 meV per atom), hcp Dy and O₂ molecules.", "Dy is calculated as trivalent, with its 4f electrons held in the core, so their moment and levels are left out. Its PAW file is pslibrary's, regenerated with an added f projector that was set by agreement with VASP.", "Holding 4f in the core leaves false steps in formation energy from one lanthanide to the next. In our tests against measurement, and relative to La₂O₃, the sesquioxides in plain r²SCAN are bound too weakly by 0.4 eV for each Pr, 0.25 for Nd and 0.1 for Sm, and too strongly by up to 0.1 for Tb to Er and 0.2 for Tm. Gd's and Lu's, with 4f in the valence, are 0.15 and 0.2 too weak on that scale. The steps are smaller in alloys. A frozen 4f shell overstates the lanthanides' contraction. In our r²SCAN tests against measured cells, insulators' volumes were typically 2% too large with Pr or Nd and 1 to 2% too small with Dy to Tm, against 0.5% too large with Y, La or Lu.", "Coordinates of k are in the reciprocal axes of the conventional cell."], "caution": "Some of these results are doubtful; see the notes after them.", "structure": {"cell": {"a": 10.607}, "sites": [[{"Y": 0.75, "Dy": 0.25}, "8a", 0, 0, 0], [{"Y": 0.75, "Dy": 0.25}, "24d", 0.2825, 0, 0.25], ["O", "48e", 0.0984, 0.1408, 0.6298]], "relaxed_in": "r²SCAN", "starting_structure": "one between the relaxed Y2O3 and Dy2O3, both begun in the structure of Y2O3, which is a measured one from the Crystallography Open Database"}, "values": {"band_gap_eV": 5.61, "band_gap_with_spin_orbit_eV": null, "gap_type": "indirect", "valence_top_at": "near k = (0.53, 0, 0)", "conduction_bottom_at": "Γ", "least_direct_gap_eV": 5.68, "bowing_at_this_x_eV": 0.01, "end_members_gaps_in_this_structure_eV": {"Y2O3": 5.65, "Dy2O3": 5.49}, "mixing_energy_meV_per_atom": 0.1, "interaction_parameter_eV_per_shared_site": 0.001, "formation_energy_eV_per_atom": -3.881, "density_g_per_cm3": 5.85, "volume_Å3_per_atom": 14.92, "volume_above_vegards_law_percent": 0.0, "mean_nearest_neighbour_distances_Å": {"Y–O": 2.28, "Dy–O": 2.28}}, "ground_state": {"method": "r²SCAN", "program": "our DFT code", "energy_above_hull_meV_per_atom": 0}, "notes_on_the_results": {"notes": ["The gap with spin–orbit coupling isn't given, since our DFT code can't add it with the PAW data that hold the 4f electrons of Dy in the core.", "Holding 4f in the core leaves false steps in volume: in our tests it was about 2% too large with Pr or Nd and 1 to 2% too small with Dy to Tm, against about 0.5% too large with La, Y or Lu. So the end members' difference in size, and the mixing energy that comes from it, can be far off where that difference is small.", "The structure is the supercell's average, in Y2O3's symmetry, and the atoms lie up to 0.01 Å from its sites. A learned potential took the relaxation's first steps, and DFT finished it.", "Another structure of this formula, one from the Materials Project in space group C2, lies 1 meV per atom below the crystal, which counts as a tie, and has nearly the same volume."]}, "run_times": {"this_property": ["The learned potential PET-MAD, first guess at the structure, which DFT may not use (40 atoms): 13 s on 4 vCPUs (AMD EPYC).", "Our DFT code, r²SCAN single point, 4 runs (40 atoms): from 15 s (3×3×3 k-mesh, spin-polarised) to 25 s (24 k-points) on 4 vCPUs, summing to 84 s.", "Our DFT code, r²SCAN single point, 2 runs (40 atoms): 7 s (3×3×3 k-mesh, spin-polarised) and 11 s (4×4×4 k-mesh) on 16 vCPUs (AMD EPYC).", "Our DFT code, r²SCAN relaxation (40 atoms, 3×3×3 k-mesh, 5 steps): 20 s on 4 vCPUs (AMD EPYC 9R45).", "Our DFT code, r²SCAN relaxation, 2 runs: 6 s (40 atoms, 3×3×3 k-mesh, 6 steps) and 1.7 min (120 atoms, 2×2×2 k-mesh, 4 steps) on 16 vCPUs (AMD EPYC).", "Our DFT code, r²SCAN single point with band energies, 2 runs (40 atoms, 3×3×3 k-mesh): 10 s (bands at 12 k-points) and 25 s (bands at 26 k-points) on 4 vCPUs (AMD EPYC).", "Our DFT code, r²SCAN single point with band energies, 3 runs: from 11 s (40 atoms, 3×3×3 k-mesh, bands at 12 k-points) to 84 s (120 atoms, 1 k-point, bands at 14 k-points) on 16 vCPUs (AMD EPYC), summing to 1.8 min.", "The learned potential PET-OMat, first guess at the structure, which DFT may not use (40 atoms): 11 s on 4 vCPUs (AMD EPYC).", "The learned potential PET-OMat, relaxations of the shaken end members, with the choice of their supercell (120 atoms): 49 s on 4 vCPUs (AMD EPYC).", "Our DFT code, HSE06 single point with band energies, 2 runs (40 atoms, bands at 3 k-points): 36 s (2×2×2 k-mesh) and 1.8 min (3 k-points) on 16 vCPUs (AMD EPYC).", "Our DFT code, HSE06 single point with band energies, 2 runs (40 atoms, bands at 3 k-points): 2.7 min (2×2×2 k-mesh) and 3.8 min (3 k-points) on 16 vCPUs (AMD EPYC).", "icet and the learned potential PET-OMat, search for a special quasirandom structure, and its relaxation to start DFT from (120 atoms): 28 s on 4 vCPUs (Intel Xeon).", "Our DFT code, HSE06 single point with unfolded bands (120 atoms, 1 k-point, bands at 3 k-points): 39 min on 16 vCPUs (AMD EPYC).", "Together these used 14 vCPU-hours.", "Its runs, timed or not, include those on its pure end members."]}}